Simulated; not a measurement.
{"formula": "CuInZrTe2Se", "space_group": "Cmcm", "property": "band gap", "method": {"name": "HSE06, without phonons or spin–orbit coupling, but for the values that name the coupling", "program": "dft", "known_error": "In our tests on nine compounds of Cu with an early transition metal, HSE06 was usually too wide, by 0.3 eV on average, and in two such oxides of Ag it was within 0.25."}, "notes": ["The change that spin–orbit coupling makes to the gap is from HSE06 made self-consistent with it.", "The remaining notes are on the crystal's structure and ground state.", "r²SCAN+rVV10 puts Cu's and Ag's filled d levels too high, so such a compound's gap is typically 0.6 to 1.1 eV too narrow, and can close."], "caution": "Some of these results are doubtful; see the notes after them.", "structure": {"cell": {"a": 3.981, "b": 14.814, "c": 10.257}, "sites": [["Cu", "4c", 0, 0.4701, 0.25], ["In", "4c", 0, 0.7334, 0.25], ["Zr", "4a", 0, 0, 0], ["Te", "8f", 0, 0.361, 0.0542], ["Se", "4c", 0, 0.0653, 0.25]], "relaxed_in": "r²SCAN+rVV10", "starting_structure": "a calculated one from the Open Quantum Materials Database"}, "values": {"band_gap_eV": 0.13, "gap_type": "direct", "valence_top_at": "Γ", "conduction_bottom_at": "Γ", "least_direct_gap_eV": 0.13, "band_gap_with_spin_orbit_eV": 0.07, "least_direct_gap_with_spin_orbit_eV": 0.07}, "ground_state": {"method": "r²SCAN+rVV10", "program": "dft", "energy_above_hull_meV_per_atom": 61, "band_gap_eV": 0.0, "band_gap_with_spin_orbit_eV": 0.0, "magnetic_order": "none"}, "notes_on_the_results": {"notes": ["In so narrow a gap the coupling may have inverted the bands, which this calculation doesn't check."]}, "run_times": {"this_property": ["HSE06 single point with band energies, 10 runs (12 atoms): from 22 s (20 k-points, bands at 5 k-points) to 57 s (81 k-points, bands at 5 k-points) on 16 vCPUs (AMD EPYC), summing to 6.2 min.", "HSE06 single point, 3 runs (12 atoms): from 16 s (20 k-points) to 35 s (81 k-points) on 16 vCPUs (AMD EPYC), summing to 78 s.", "HSE06+SOC single point with band energies, 4 runs (12 atoms, 48 k-points): from 6.0 min (bands at 2 k-points) to 7.0 min (bands at 4 k-points) on 16 vCPUs (AMD EPYC), summing to 27 min.", "Together these used 9.1 vCPU-hours."]}}